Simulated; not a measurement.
{"case": "N in place of Ge at the interface of Al(001) on Ge(001)", "method": "The results below are calculated by density functional theory, and not measured. Each follows the name of its functional. The learned potential PET-MAD relaxed 171 starting structures. From its lowest, undistorted sites, forms found in other regions and displacements of the best, r²SCAN in our DFT code (PAW, 500 eV, Gaussian smearing of 0.1 eV) relaxed 27 to 0.02 eV/Å on a shifted 3×3 k-mesh, and gave the listed sites' values on 5×5. The slab has a dipole correction. Its two ends are held, at the distance that PET-MAD's relaxation or else the clean cell gave, unless r²SCAN's stress across it was over 0.3 GPa and so reset that. HSE06, also in our DFT code, ran on the whole cell at r²SCAN's structures. Its value is its difference from r²SCAN on 3×3, added to r²SCAN's. Taking that on 2×2 instead moves the energies and shifts that are given by up to 0.04 eV. For 3 of HSE06's sites our DFT code warned that a state with a gap or unpaired electrons might lie lower, which wasn't pursued. Band edges are the bulk crystal's in the same functional, placed in the cell by the potential at its atoms. For the lower density, only each region's lowest site, and any undistorted rival of a distorted one, were relaxed again by r²SCAN in a wider cell, with spin where they had it and values on 3×3. The meshes leave a change of under about 0.03 eV between the densities unresolved. A site has spin only where a moment is given. Nothing has spin–orbit coupling.", "check_against_measurements": "This method failed its check against measurements: r²SCAN missed 14 segregation and partition energies at silicides and germanides by 0.46 eV (root mean square), against 0.28 eV for guessing zero, though nearly all of those rest on one study each and about half weren't at equilibrium. Its shifts at the lowest site missed 22 measured changes in the effective barrier, mostly at unknown densities of dopant, by 0.26 eV, against 0.29 eV for guessing no change, and had the right sign for only 11 of the 15 that were 0.1 eV or more. No measurement tested the segregation energy from the semiconductor's interior, which site is lowest, the barriers themselves, or any value in HSE06 or at the lower density.", "numerical_checks": "In 24 cases at contacts, r²SCAN single points in VASP came within 0.08 eV of our DFT code's for one segregation energy each and any shift, and a finer k-mesh moved those by up to 0.04 eV. A longer search found no lower site for that energy but for a form of Se in Si that only a dense sheet can take. A slab thinner by a fifth moved four dopants' energies at one contact by up to 0.07 eV from the semiconductor's interior and 0.13 eV from the metal's.", "limits": "This is one ordered interface at 0 K, with one dopant atom in each cell. It has no steps, dislocations, vacancies, clusters or second phases, which can dominate a real sample, and nothing tests whether so much of the dopant would dissolve.", "interface": "Calculated figures here are r²SCAN's, unless another method is named. Al (fcc, space group Fm-3m, with a = 3.99 Å before straining) is laid with its (001) face on Ge(001), and its [1 0 0] direction along the semiconductor's [1 1 0]. The semiconductor has r²SCAN's own lattice, and the contact is strained to fit it, by +0.5% both along that direction and across it. This orientation was picked because it fits a small cell, and needn't be the one in which a real film grows. The Ge ends in a plane of 4 Ge. The next plane has 8 Al, and the one over it 8 Al. The bonds from the semiconductor to the contact, up to 1.2 times the sum of the covalent radii, are 16 Ge–Al of 2.63 to 2.77 Å. The slab has 28 Å of the semiconductor under 16 Å of the contact. The contact's far face is held on the strained crystal's sites, and is bare. Hydrogen closes every bond of the semiconductor's far face. The learned potential PET-MAD searched over where the contact begins and how the two lie, with single atoms of Al added or removed, and r²SCAN relaxed 9 of its lowest structures. The lowest of those was taken. Short anneals with that potential then found no lower arrangement of the same atoms. The search may have missed a lower structure, and kept only abrupt ones, so any mixing or further reaction of the two crystals is left out. The structure wasn't compared with a measured one.", "definitions": "The segregation energy is that of the cell with N on the lowest site found at the interface, less that with it on the lowest found in one side's interior, both in place of Ge. It is negative where the dopant prefers the interface, which reaches from about 4.1 Å under the boundary to 3.9 Å over it. The boundary is the height at which Ge, below, meets Al. The energies in sites count from that lowest site at the interface. Every cell is neutral and has one dopant, so in an interior too the dopants form a sheet. Its carriers can pass to the other side, 1 to 2 nm away, so that reference isn't a bulk crystal's at a set Fermi level. The shift is the doped cell's barrier for electrons less the clean cell's, from the electrostatic potential at the deep atoms of each side, so that it includes any band bending in the first 1 to 2 nm. The barrier for holes changes by as much the other way. A barrier lies between the Fermi level and a band edge of bulk Ge, and is negative where the Fermi level is in that band. N was also tried in place of Al or as an interstitial, with DFT only where the potential put that near the lowest. Sites that replace different atoms are compared at the chemical potentials that the crystals Ge and Al set.", "warnings": ["Some of these results are doubtful; see the notes after them."], "dopant_density_in_1e14_per_cm2": 1.55, "segregation_energy_eV": {"from the interior of Ge": {"r2SCAN": -2.79, "HSE06": -3.06}}, "electron_barrier_shift_eV": {"r2SCAN": 0.03, "HSE06": 0.03}, "lowest_site_at_the_interface": {"relaxed_in": "r2SCAN", "place": "the first atomic layer of Ge", "sort": "in place of Ge", "height_over_the_boundary_A": -0.5, "neighbours": "3 Al at 1.87 to 1.98 Å and 1 Ge at 1.96 Å", "replaces_atom": 80, "moved_off_that_site_A": 1.1, "largest_move_of_another_atom_A": 1.9}, "barriers_eV": {"r2SCAN": {"clean": {"for electrons": 0.16, "for holes": 0.19}, "doped": {"for electrons": 0.19, "for holes": 0.16}}, "HSE06": {"clean": {"for electrons": 0.41, "for holes": 0.34}, "doped": {"for electrons": 0.44, "for holes": 0.31}}}, "at_a_lower_density_in_r2SCAN": {"dopant_density_in_1e14_per_cm2": 0.78, "segregation_energy_eV": {"from the interior of Ge": null}, "electron_barrier_shift_eV": null, "neighbours_at_the_interface": "3 Al at 1.87 to 1.98 Å and 1 Ge at 1.96 Å"}, "over_all_sorts_of_site_in_r2SCAN": {"lowest_sort": {"at the interface": "as an interstitial", "inside Ge": "in place of Ge", "inside Al": "as an interstitial"}, "segregation_energy_eV": {"from the interior of Ge": -3.61, "from the interior of Al": -0.21}, "electron_barrier_shift_eV": -0.01}, "sites": [{"relaxed_in": "r2SCAN", "place": "the interior of Ge", "sort": "in place of Ge", "height_over_the_boundary_A": -15.2, "neighbours": "4 Ge at 2.13 to 2.14 Å", "replaces_atom": 40, "counts_as_the_interface": false, "energy_eV": {"r2SCAN": 2.79, "HSE06": 3.06}, "raises_the_upper_ends_levels_against_the_lowers_by_eV": {"r2SCAN": -0.12}}, {"relaxed_in": "r2SCAN", "place": "the sixth atomic layer of Ge", "sort": "in place of Ge", "height_over_the_boundary_A": -8.2, "neighbours": "4 Ge at 2.12 to 2.14 Å", "replaces_atom": 45, "counts_as_the_interface": false, "energy_eV": {"r2SCAN": 2.71}}, {"relaxed_in": "r2SCAN", "place": "the third atomic layer of Ge", "sort": "in place of Ge", "height_over_the_boundary_A": -4.1, "neighbours": "4 Ge at 2.06 to 2.18 Å", "replaces_atom": 78, "counts_as_the_interface": true, "energy_eV": {"r2SCAN": 2.29, "HSE06": 2.53}, "electron_barrier_shift_eV": {"r2SCAN": 0.0, "HSE06": -0.05}}, {"relaxed_in": "r2SCAN", "place": "the first atomic layer of Ge", "sort": "in place of Ge", "height_over_the_boundary_A": -0.5, "neighbours": "3 Al at 1.87 to 1.98 Å and 1 Ge at 1.96 Å", "replaces_atom": 80, "moved_off_that_site_A": 1.1, "largest_move_of_another_atom_A": 1.9, "counts_as_the_interface": true, "energy_eV": {"r2SCAN": 0.0, "HSE06": 0.0}, "electron_barrier_shift_eV": {"r2SCAN": 0.03, "HSE06": 0.03}}, {"relaxed_in": "r2SCAN", "place": "the first atomic layer of Ge", "sort": "in place of Ge", "height_over_the_boundary_A": -0.5, "neighbours": "2 Al at 1.83 to 1.85 Å and 1 Ge at 1.86 Å", "replaces_atom": 80, "moved_off_that_site_A": 1.3, "counts_as_the_interface": true, "energy_eV": {"r2SCAN": 0.72}, "electron_barrier_shift_eV": {"r2SCAN": 0.08}}, {"relaxed_in": "r2SCAN", "place": "the interface", "sort": "as an interstitial", "height_over_the_boundary_A": 1.1, "neighbours": "5 Al at 1.93 to 2.02 Å", "counts_as_the_interface": true, "energy_eV": {"r2SCAN": -0.82, "HSE06": -0.68}, "electron_barrier_shift_eV": {"r2SCAN": -0.01, "HSE06": -0.02}}, {"relaxed_in": "r2SCAN", "place": "the interface", "sort": "as an interstitial", "height_over_the_boundary_A": 1.7, "neighbours": "4 Al at 1.85 to 1.90 Å", "counts_as_the_interface": true, "energy_eV": {"r2SCAN": -0.74}, "electron_barrier_shift_eV": {"r2SCAN": 0.02}}, {"relaxed_in": "r2SCAN", "place": "the interior of Al", "sort": "as an interstitial", "height_over_the_boundary_A": 5.9, "neighbours": "4 Al at 1.85 to 1.86 Å", "counts_as_the_interface": false, "energy_eV": {"r2SCAN": -0.61}}], "change_in_an_electrons_potential_energy": {"about": "In r²SCAN, with the dopant on that lowest site: the median over the other atoms in slices of 4 Å, against the deep atoms of Ge.", "height_over_the_boundary_A": [-29, -26, -22, -18, -13, -10, -6, -2, 2, 6, 10, 14, 17], "eV": [0.01, 0.0, 0.0, 0.0, 0.0, 0.0, 0.0, 0.01, -0.01, -0.02, -0.02, -0.03, -0.04]}, "why_null": ["For the lower density's energy from Ge and the lower density's shift: the wider cell rearranged away from the dopant."], "structures": {"about": "Cartesian positions in Å, both relaxed in r²SCAN. The doped one has the lowest site at the interface, and began from PET-MAD's relaxed structure. Atoms count from 1.", "cell": [[8.0261, 0.0, 0.0], [0.0, 8.0261, 0.0], [0.0, 0.0, 60.7106]], "boundary_z": 37.21, "held_atoms": [1, 2, 8, 9, 15, 16, 22, 23, 29, 30, 31, 32, 33, 34, 35, 36, 128, 129, 133, 134, 138, 139, 143, 144, 148, 149, 153, 154, 158, 159, 163, 164], "clean": ["Ge 4.321 4.016 8.206", "Ge 3.968 6.022 9.535", "Ge 5.979 2.009 10.953", "Ge 6.029 4.016 12.371", "Ge 0.010 0.002 13.792", "Ge 0.005 2.009 15.214", "Ge 2.012 6.021 16.637", "Ge 4.321 0.003 8.206", "Ge 3.968 2.009 9.535", "Ge 5.979 6.022 10.953", "Ge 6.029 0.002 12.371", "Ge 0.010 4.015 13.792", "Ge 0.005 6.022 15.214", "Ge 2.012 2.008 16.637", "Ge 0.307 4.016 8.206", "Ge 7.981 6.022 9.535", "Ge 1.966 2.009 10.952", "Ge 2.016 4.015 12.371", "Ge 4.023 0.002 13.792", "Ge 4.018 2.009 15.214", "Ge 6.025 6.021 16.637", "Ge 0.308 0.003 8.206", "Ge 7.981 2.009 9.535", "Ge 1.966 6.022 10.952", "Ge 2.016 0.002 12.371", "Ge 4.023 4.015 13.792", "Ge 4.018 6.022 15.214", "Ge 6.025 2.008 16.637", "H 5.827 4.016 7.945", "H 3.671 4.016 6.823", "H 5.828 0.003 7.946", "H 3.671 0.003 6.823", "H 1.815 4.016 7.948", "H 7.686 4.016 6.822", "H 7.685 0.004 6.822", "H 1.815 0.003 7.946", "Ge 2.012 0.002 18.060", "Ge 4.019 4.015 19.483", "Ge 4.019 6.021 20.907", "Ge 6.026 2.008 22.330", "Ge 6.027 4.014 23.754", "Ge 0.007 0.001 25.177", "Ge 0.008 2.007 26.601", "Ge 2.014 6.020 28.024", "Ge 2.015 0.000 29.448", "Ge 4.022 4.013 30.872", "Ge 2.012 4.015 18.060", "Ge 4.019 0.001 19.483", "Ge 4.019 2.008 20.907", "Ge 6.026 6.021 22.330", "Ge 6.027 0.001 23.754", "Ge 0.007 4.014 25.177", "Ge 0.008 6.020 26.601", "Ge 2.014 2.007 28.024", "Ge 2.015 4.013 29.448", "Ge 4.021 0.000 30.872", "Ge 6.025 0.002 18.060", "Ge 0.006 4.014 19.483", "Ge 0.006 6.021 20.907", "Ge 2.013 2.008 22.330", "Ge 2.014 4.014 23.754", "Ge 4.020 0.001 25.177", "Ge 4.021 2.007 26.601", "Ge 6.027 6.020 28.024", "Ge 6.028 0.000 29.448", "Ge 0.008 4.013 30.872", "Ge 6.025 4.015 18.060", "Ge 0.006 0.001 19.483", "Ge 0.006 2.008 20.907", "Ge 2.013 6.021 22.330", "Ge 2.014 0.001 23.754", "Ge 4.020 4.014 25.177", "Ge 4.021 6.020 26.601", "Ge 6.027 2.007 28.024", "Ge 6.028 4.013 29.447", "Ge 0.009 0.000 30.872", "Ge 4.022 6.020 32.296", "Ge 6.029 2.006 33.722", "Ge 6.030 4.013 35.158", "Ge 0.011 -0.001 36.727", "Al 4.026 6.018 38.415", "Al 6.033 8.024 42.441", "Al 4.027 8.023 44.423", "Al 6.033 6.017 40.455", "Al 4.027 6.017 42.447", "Al 2.021 6.017 44.401", "Al 0.013 4.011 40.532", "Al 2.019 4.011 38.607", "Ge 4.022 2.006 32.296", "Ge 6.029 6.019 33.721", "Ge 6.030 0.000 35.158", "Ge 0.011 4.012 36.727", "Al 4.026 2.005 38.416", "Al 6.033 4.011 42.441", "Al 4.027 4.010 44.423", "Al 6.033 2.004 40.455", "Al 4.027 2.004 42.447", "Al 2.021 2.004 44.401", "Al 0.013 8.024 40.532", "Al 2.019 8.024 38.607", "Ge 0.009 6.019 32.296", "Ge 2.016 2.006 33.721", "Ge 2.017 4.013 35.158", "Ge 4.024 8.025 36.727", "Al 0.013 6.018 38.416", "Al 2.020 8.024 42.441", "Al 0.014 8.023 44.423", "Al 2.020 6.017 40.455", "Al 0.014 6.017 42.447", "Al 6.034 6.017 44.401", "Al 4.026 4.011 40.532", "Al 6.032 4.011 38.607", "Ge 0.009 2.007 32.296", "Ge 2.016 6.019 33.722", "Ge 2.017 0.000 35.158", "Ge 4.024 4.012 36.727", "Al 0.013 2.005 38.415", "Al 2.020 4.011 42.441", "Al 0.014 4.010 44.423", "Al 2.020 2.004 40.455", "Al 0.014 2.004 42.447", "Al 6.034 2.004 44.401", "Al 4.026 8.024 40.532", "Al 6.032 8.024 38.607", "Al 6.034 8.023 46.364", "Al 4.028 8.023 48.312", "Al 2.022 8.022 50.267", "Al 0.016 8.022 52.225", "Al 6.041 8.022 54.211", "Al 4.028 6.016 46.370", "Al 2.022 6.016 48.319", "Al 0.016 6.016 50.270", "Al 6.035 6.015 52.225", "Al 4.035 6.015 54.211", "Al 6.034 4.010 46.364", "Al 4.028 4.010 48.312", "Al 2.022 4.009 50.267", "Al 0.016 4.009 52.225", "Al 6.041 4.009 54.211", "Al 4.028 2.003 46.370", "Al 2.022 2.003 48.319", "Al 0.015 2.003 50.270", "Al 6.035 2.002 52.225", "Al 4.035 2.002 54.211", "Al 2.021 8.023 46.364", "Al 0.015 8.023 48.312", "Al 6.035 8.022 50.267", "Al 4.029 8.022 52.225", "Al 2.028 8.022 54.211", "Al 0.015 6.016 46.370", "Al 6.035 6.016 48.319", "Al 4.029 6.016 50.270", "Al 2.022 6.015 52.225", "Al 0.022 6.015 54.211", "Al 2.021 4.010 46.364", "Al 0.015 4.010 48.312", "Al 6.035 4.009 50.267", "Al 4.029 4.009 52.225", "Al 2.028 4.009 54.211", "Al 0.015 2.003 46.370", "Al 6.035 2.003 48.319", "Al 4.029 2.003 50.270", "Al 2.022 2.002 52.225", "Al 0.022 2.002 54.211"], "doped": ["Ge 4.321 4.016 8.418", "Ge 3.968 6.023 9.747", "Ge 5.983 1.995 11.160", "Ge 6.047 3.998 12.574", "Ge 0.032 -0.025 13.991", "Ge 0.037 1.977 15.409", "Ge 2.048 5.979 16.828", "Ge 4.321 0.003 8.418", "Ge 3.968 2.009 9.747", "Ge 5.983 6.009 11.160", "Ge 6.047 -0.015 12.574", "Ge 0.032 3.987 13.990", "Ge 0.038 5.990 15.409", "Ge 2.048 1.966 16.828", "Ge 0.307 4.016 8.418", "Ge 7.981 6.022 9.746", "Ge 1.969 1.996 11.160", "Ge 2.034 3.998 12.573", "Ge 4.044 -0.026 13.991", "Ge 4.050 1.977 15.409", "Ge 6.061 5.979 16.826", "Ge 0.308 0.003 8.417", "Ge 7.981 2.009 9.747", "Ge 1.969 6.009 11.159", "Ge 2.034 -0.015 12.574", "Ge 4.044 3.988 13.990", "Ge 4.050 5.990 15.408", "Ge 6.060 1.966 16.827", "H 5.828 4.016 8.157", "H 3.671 4.016 7.034", "H 5.828 0.003 8.157", "H 3.672 0.003 7.034", "H 1.815 4.016 8.159", "H 7.686 4.016 7.034", "H 7.685 0.004 7.033", "H 1.815 0.003 8.158", "Ge 2.060 -0.045 18.247", "Ge 4.072 3.958 19.666", "Ge 4.082 5.961 21.086", "Ge 6.092 1.933 22.507", "Ge 6.103 3.937 23.925", "Ge 0.095 -0.084 25.346", "Ge 0.100 1.918 26.770", "Ge 2.113 5.903 28.197", "Ge 2.116 -0.114 29.608", "Ge 4.169 3.903 31.038", "Ge 2.060 3.969 18.248", "Ge 4.071 -0.056 19.665", "Ge 4.084 1.946 21.083", "Ge 6.092 5.949 22.508", "Ge 6.105 -0.075 23.931", "Ge 0.091 3.923 25.340", "Ge 0.114 5.925 26.756", "Ge 2.110 1.905 28.197", "Ge 2.127 3.897 29.639", "Ge 4.140 -0.140 31.012", "Ge 6.072 -0.045 18.244", "Ge 0.055 3.958 19.665", "Ge 0.066 5.961 21.084", "Ge 2.079 1.936 22.497", "Ge 2.089 3.937 23.917", "Ge 4.094 -0.085 25.343", "Ge 4.103 1.920 26.761", "Ge 6.129 5.925 28.153", "Ge 6.127 -0.110 29.577", "Ge 0.086 3.896 31.023", "Ge 6.072 3.969 18.245", "Ge 0.056 -0.056 19.664", "Ge 0.067 1.947 21.083", "Ge 2.077 5.950 22.502", "Ge 2.090 -0.071 23.918", "Ge 4.096 3.927 25.339", "Ge 4.106 5.928 26.759", "Ge 6.112 1.911 28.176", "Ge 6.132 3.929 29.575", "Ge 0.096 -0.107 31.007", "Ge 4.133 5.903 32.481", "Ge 6.190 1.757 33.956", "Ge 6.100 3.812 35.293", "N -1.048 -0.359 37.104", "Al 3.920 6.002 38.447", "Al 5.992 8.063 42.472", "Al 3.980 8.068 44.422", "Al 5.984 6.100 40.432", "Al 3.981 6.065 42.475", "Al 1.976 6.069 44.419", "Al -0.051 4.075 40.572", "Al 1.786 4.154 38.586", "Ge 4.241 1.862 32.415", "Ge 6.153 5.840 33.908", "Ge 5.912 -0.281 35.462", "Ge 0.098 3.383 36.753", "Al 3.925 2.056 38.458", "Al 5.971 4.073 42.467", "Al 3.988 4.057 44.433", "Al 5.985 2.081 40.434", "Al 3.982 2.060 42.460", "Al 1.975 2.047 44.425", "Al -0.082 8.122 40.502", "Al 1.987 8.054 38.749", "Ge 0.092 5.914 32.424", "Ge 2.211 1.917 33.734", "Ge 2.060 3.887 35.203", "Ge 3.826 7.993 36.757", "Al -0.157 6.305 38.224", "Al 1.953 8.078 42.487", "Al -0.035 8.066 44.444", "Al 1.924 6.063 40.524", "Al -0.045 6.084 42.474", "Al 5.991 6.061 44.412", "Al 3.979 4.084 40.530", "Al 6.110 4.089 38.570", "Ge 0.126 1.885 32.442", "Ge 2.080 5.944 33.852", "Ge 1.946 -0.020 35.174", "Ge 4.037 3.985 36.776", "Al 0.370 0.834 36.876", "Al 1.978 4.065 42.494", "Al -0.027 4.057 44.434", "Al 1.939 2.112 40.497", "Al -0.046 2.061 42.476", "Al 5.987 2.047 44.414", "Al 3.955 8.060 40.595", "Al 5.865 8.136 38.566", "Al 6.005 8.052 46.376", "Al 4.008 8.045 48.323", "Al 2.014 8.035 50.270", "Al 0.016 8.022 52.225", "Al 6.041 8.022 54.211", "Al 3.996 6.052 46.378", "Al 2.005 6.039 48.326", "Al 0.003 6.031 50.275", "Al 6.036 6.015 52.225", "Al 4.035 6.015 54.211", "Al 6.008 4.042 46.378", "Al 4.007 4.029 48.322", "Al 2.019 4.016 50.270", "Al 0.016 4.009 52.225", "Al 6.041 4.009 54.211", "Al 3.994 2.032 46.381", "Al 1.997 2.021 48.322", "Al 0.004 2.009 50.270", "Al 6.036 2.002 52.225", "Al 4.035 2.002 54.211", "Al 1.988 8.050 46.381", "Al -0.005 8.045 48.324", "Al 6.020 8.034 50.268", "Al 4.029 8.022 52.225", "Al 2.028 8.022 54.211", "Al -0.019 6.051 46.382", "Al 6.010 6.040 48.324", "Al 4.018 6.029 50.271", "Al 2.022 6.015 52.225", "Al 0.022 6.015 54.211", "Al 1.988 4.042 46.381", "Al -0.009 4.035 48.330", "Al 6.020 4.018 50.266", "Al 4.029 4.009 52.225", "Al 2.028 4.009 54.211", "Al -0.020 2.035 46.383", "Al 6.015 2.021 48.320", "Al 4.017 2.010 50.275", "Al 2.022 2.002 52.225", "Al 0.022 2.002 54.211"]}, "notes_on_the_results": {"warnings": ["At the interface r²SCAN puts N 0.82 eV lower as an interstitial, so the main values aren't those of its lowest site."]}, "run_times": ["r²SCAN relaxation in our DFT code, 33 runs (164 to 165 atoms): 172 to 805 s each on 16 vCPUs (AMD EPYC).", "search of the dopant's sites with the learned potential PET-MAD (164 atoms): 652 s on 16 vCPUs (AMD EPYC).", "r²SCAN single point in our DFT code, 24 runs (1 to 165 atoms): 5 to 533 s each on 16 vCPUs (AMD EPYC).", "HSE06 single point in our DFT code, 5 runs (164 to 165 atoms): 262 to 388 s each on 60 vCPUs (AMD EPYC, Intel Xeon).", "HSE06 single point in our DFT code, 5 runs (164 to 165 atoms): 124 to 155 s each on 32 vCPUs (AMD EPYC).", "HSE06 single point in our DFT code (2 atoms): 7 s on 16 vCPUs (AMD EPYC).", "r²SCAN relaxation in our DFT code, 6 runs (328 atoms): 268 to 556 s each on 32 vCPUs (AMD EPYC).", "r²SCAN single point in our DFT code, 3 runs (328 atoms): 477 to 566 s each on 32 vCPUs (AMD EPYC).", "r²SCAN band edges of a bulk crystal in our DFT code, 2 runs (2 atoms): 6 to 7 s each on 16 vCPUs (AMD EPYC).", "HSE06 band edges of a bulk crystal in our DFT code (2 atoms): 9 s on 16 vCPUs (AMD EPYC)."]}